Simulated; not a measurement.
{"property": "how strain changes a point defect's energies", "host": "C11b MoSi2", "formula": "MoSi2", "defect": "In on a site of Mo", "symbol": "In_Mo", "method": "Plane-wave PAW DFT, in a supercell of 108 sites with 6×6×4 k-points, Methfessel–Paxton smearing of 0.2 eV and the defect's own symmetry, at 0 K and without vibrations, dispersion or spin–orbit coupling. It started on that site and was rattled and relaxed, and no other site was searched. PBEsol relaxed the atoms to 0.005 eV/Å without strain, and to 0.01 at each strain of the series. r²SCAN and RPBE each moved the atoms again, without strain. Each method has its own lattice and elastic constants, and its cutoff's middle is 390 eV in PBEsol, 450 eV in r²SCAN and 390 eV in RPBE. Each relaxed cell was searched for lower electronic states of that symmetry. A strained one starts from the unstrained structure and magnetic order, so another form may come lower under strain. Dipoles come from the stress less the perfect supercell's, averaged over the defect's own symmetry.", "known_error": "On about 4×4×4 k-points the main method (PBEsol, or RPBE in Fe, Co and Ni) missed 63 measured volumes of solutes and vacancies in elemental metals by just over 25% of their mean size on average, with every clear sign right, which narrowly fails a mark that was set beforehand. It was worst in iron and for both vacancies that were checked, whose contractions came out about twice the measured ones. No compound was checked. The series' departures from straight lines depend on the k-mesh, and are unsure.", "definitions": "Strain and stress are positive in tension. The conventional cell's a lies along x and its b in the plane of x and y, and tensors are listed as xx, yy, zz, yz, xz and xy. The elastic dipole is minus the formation energy's slope in the strain, with the atoms' chemical potentials fixed. The relaxation volume is that energy's slope in the pressure, where 1 Å³ is 6.24 meV/GPa. It's the crystal's change of volume at a fixed number of sites. An atom's listed neighbours are only its nearest, and may leave out bonds that are over about a tenth longer. Under biaxial strain the crystal is a film on the named plane with a free face, and under uniaxial stress a bar along the named direction with free sides, both by linear elasticity.", "notes": ["In this host the slopes under biaxial strain or uniaxial stress may depend on the k-mesh. In three of eight repeats on a finer k-mesh in non-cubic metals, a single defect's slope under biaxial strain or uniaxial stress moved by 12 to 17%, while its volume held."], "host_crystal": {"space_group": "I4/mmm", "a_b_c_Å": {"PBEsol": [3.19, 3.19, 7.82], "r²SCAN": [3.202, 3.202, 7.818], "RPBE": [3.231, 3.231, 7.904]}, "volume_per_atom_Å3": {"PBEsol": 13.27, "r²SCAN": 13.36, "RPBE": 13.75}, "bulk_modulus_GPa": {"PBEsol": 219, "r²SCAN": 218, "RPBE": 198}, "elastic_constants_in_PBEsol_GPa": {"C11": 416, "C12": 121, "C13": 95, "C33": 523, "C44": 206, "C66": 201}}, "structure_in_PBEsol": {"point_group_within_0.04_Å": "4/mmm", "in_words": "One In has 10 Si at 2.73 to 2.75 Å, and lies on a site of Mo, which in the perfect crystal has 10 neighbours at a mean 2.60 Å.", "nearest_atoms_Å": ["In 0.00 0.00 0.00", "Si 0.00 0.00 2.73", "Si 0.00 0.00 -2.73", "Si 1.70 -1.70 -1.33", "Si 1.70 -1.70 1.33", "Si -1.70 1.70 -1.33", "Si -1.70 1.70 1.33", "Si -1.70 -1.70 -1.33", "Si -1.70 -1.70 1.33", "Si 1.70 1.70 -1.33", "Si 1.70 1.70 1.33"]}, "Bader_charges_and_volumes_in_PBEsol": "In +0.32 e and 15.5 Å³; the perfect host's Mo +0.04 e and 14.7 Å³; the perfect host's Si -0.02 e and 12.6 Å³", "elastic_dipole_eV": {"PBEsol": [17.4, 17.4, 9.5, 0.0, 0.0, 0.0], "r²SCAN": [18.2, 18.2, 8.2, 0.0, 0.0, 0.0], "RPBE": [17.4, 17.4, 10.4, 0.0, 0.0, 0.0]}, "relaxation_volume_Å3": {"PBEsol": 11.1, "r²SCAN": 11.3, "RPBE": 12.5}, "slopes_of_the_formation_energy": {"meV_per_%_of_biaxial_strain": {"(0 0 1)": {"PBEsol": -312, "r²SCAN": -336, "RPBE": -311}}, "meV_per_%_of_strain_under_uniaxial_stress": {"[1 0 0]": {"PBEsol": -116, "r²SCAN": -128, "RPBE": -118}}}, "agreement_of_the_methods": "Each of the defect's volumes and slopes has 3 methods. Of the 3 that aren't close to zero, they agree on every sign, and their range is a median 9% of the largest size.", "series_in_PBEsol": {"hydrostatic_pressure": {"volume_change_%": [-1.5, 0.0, 1.5], "pressure_GPa": [3.39, 0.0, -3.16], "defect": {"change_in_formation_energy_meV": [226, 0, -227], "mean_distance_from_In_to_its_10_nearest_Si_Å": [2.725, 2.742, 2.759]}}, "biaxial_strain_on_(0 0 1)": {"strain_%": [-2.0, -1.0, 0.0, 1.0, 2.0], "stress_GPa": [-10.84, -5.22, 0.0, 4.82, 9.27], "volume_change_per_unit_strain": 1.64, "defect": {"change_in_formation_energy_meV": [571, 299, 0, -327, -683], "mean_distance_from_In_to_its_10_nearest_Si_Å": [2.711, 2.726, 2.742, 2.759, 2.775]}}, "uniaxial_stress_along_[1 0 0]": {"strain_%": [-1.0, 0.0, 1.0], "stress_GPa": [-3.78, 0.0, 3.65], "volume_change_per_unit_strain": 0.61, "defect": {"change_in_formation_energy_meV": [105, 0, -125], "mean_distance_from_In_to_its_10_nearest_Si_Å": [2.736, 2.742, 2.748]}}}, "run_times": ["PBEsol relaxation, in the DFT code (108 atoms): 16 s on 32 vCPUs (AMD EPYC).", "PBEsol relaxation and search for lower states of the perfect supercell, in the DFT code (108 atoms): 67 s on 32 vCPUs (AMD EPYC).", "PBEsol relaxation and search for lower states, in the DFT code (108 atoms): 115 s on 32 vCPUs (AMD EPYC).", "PBEsol relaxations and searches for lower states under strain of the perfect supercell, in the DFT code, 3 runs (108 atoms): 133 to 243 s each on 32 vCPUs (AMD EPYC).", "PBEsol relaxations and searches for lower states under strain, in the DFT code, 3 runs (108 atoms): 396 to 829 s each on 32 vCPUs (Intel Xeon).", "r²SCAN relaxation and search for lower states of the perfect supercell, in the DFT code (108 atoms): 162 s on 32 vCPUs (AMD EPYC).", "r²SCAN relaxation and search for lower states, in the DFT code (108 atoms): 342 s on 32 vCPUs (AMD EPYC).", "RPBE relaxation and search for lower states of the perfect supercell, in the DFT code (108 atoms): 75 s on 32 vCPUs (AMD EPYC).", "RPBE relaxation and search for lower states, in the DFT code (108 atoms): 139 s on 32 vCPUs (Intel Xeon)."]}